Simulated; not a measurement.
{"formula": "LaNiO2", "space_group": "P4/mmm", "property": "relaxed structure and formation energy", "method": {"name": "r²SCAN+U (U = 2.4 eV on Ni)", "program": "dft", "known_error": "On oxides and halides with a U in our tests, it missed measured formation enthalpies by 0.03 eV per atom and volumes by 1% on average. Its competing phases and elements may have used any of our builds. Put on one zero, their energies agreed within 0.13 meV per atom in nine of ten, but about one magnetic run in fifty ended in another state."}, "notes": ["A learned potential took the relaxation's first steps, and DFT finished it. No distortion of lower symmetry was looked for, except any that an order of spins or orbitals brings, so the crystal may be unstable against one.", "The hull is built from a list of measured and predicted phases of these elements, in the same method. Most of those were relaxed by a learned potential and then loosely by DFT, which in a few left the potential's cell as it was.", "The energies of the metals with a U, and of O₂, F₂ and Cl₂, each have a shift that is fitted to measured formation enthalpies.", "The formation energy is relative to double hcp La, Ni's fitted energy and O₂'s fitted energy.", "Our list of phases has no other structure of this formula, so none was compared.", "r²SCAN+U can choose the wrong magnetic order, or give one to a crystal that really has none."], "caution": "Some of these results are doubtful; see the notes after them.", "values": {"formation_energy_eV_per_atom": -2.436, "energy_above_hull_meV_per_atom": 230, "band_gap_eV": 0.0, "states_at_fermi_level_per_eV_per_atom": 0.11, "unenhanced_sommerfeld_coefficient_mJ_per_K2_per_mol_of_atoms": 0.25, "density_g_per_cm3": 7.19, "volume_Å3_per_atom": 13.25, "magnetic_order": "antiferromagnetic", "kind_of_order_is_decided_in_this_method": true, "net_moment_μB_per_formula_unit": 0.0, "dimensions_of_bonding": 3, "is_polar": false, "nearest_neighbours_Å": {"Ni–O": 1.99, "La–O": 2.6}, "neighbours": {"La": "8 O at 2.60 Å and 8 Ni at 3.27 Å [LaO₈ cube]", "Ni": "4 O at 1.99 Å and 8 La at 3.27 Å", "O": "2 Ni at 1.99 Å (180° apart) and 4 La at 2.60 Å"}, "shortest_distances_of_other_pairs_Å": {"La–La": 3.34, "Ni–Ni": 3.34}, "lowest_mixture_of_other_formulas": [{"formula": "La2O3", "space_group": "P-3m1", "share_of_atoms": 0.625, "formation_energy_eV_per_atom": -3.771, "structure_is_from": "the Materials Project"}, {"formula": "NiO", "space_group": "Fm-3m", "share_of_atoms": 0.25, "formation_energy_eV_per_atom": -1.234, "structure_is_from": "the Materials Project"}, {"formula": "Ni", "share_of_atoms": 0.125}], "energy_above_that_mixture_meV_per_atom": 230}, "structure": {"cell": {"a": 3.984, "c": 3.339}, "sites": [["La", "1a", 0, 0, 0], ["Ni", "1d", 0.5, 0.5, 0.5], ["O", "2e", 0, 0.5, 0.5]], "relaxed_in": "r²SCAN+U (U = 2.4 eV on Ni)", "before_relaxation": {"source": "a calculated one from the Materials Project", "space_group": "P4/mmm", "cell": {"a": 4.002, "c": 3.339}, "sites": [["La", "1a", 0, 0, 0], ["Ni", "1d", 0.5, 0.5, 0.5], ["O", "2e", 0, 0.5, 0.5]]}}, "measured": ["Measurements find no magnetic order, down to 0.24 K, by nuclear magnetic resonance, on a powder (though G-type and stripe-type order aren't wholly excluded; Zhao et al., arXiv:2104.11187, 2021)."], "notes_on_the_results": {"notes": ["The states at the Fermi level are averaged over about 0.1 eV. Its bands overlap so little that this average may be what gives it most of them, so they and the Sommerfeld coefficient are only rough.", "Through its 8 O, La shares faces with 2 La, edges with 4 La and 8 Ni, and corners with 8 La. Through its 4 O, Ni shares edges with 8 La, and corners with 4 Ni (Ni–O–Ni 180°).", "The relaxed crystal is itself among the listed phases, one from the Materials Project, and the Materials Project or the COD lists a sample in its space group.", "The lowest calculated mixture of competing phases rests on the fitted energy of Ni, with which that metal's compounds are usually off by 0.1 eV for each of its atoms, and seldom by over 0.3. Alloys and other metal-rich compounds of Ni are left out in r²SCAN+U, and one of them might lower the mixture.", "Occupations of the d shells' natural orbitals, out of 1 for each spin, with U = 2.4 eV on Ni: Ni, majority 0.99, 0.98 × 3, 0.92 and minority 0.98, 0.97 × 2, 0.70, 0.16.", "The electrons with a U may settle in several states, and this is the lowest that a search found in this cell.", "It has no gap, as the valence and conduction bands overlap, by at least 0.07 eV.", "The crystal comes out as a metal with its U, which suits insulators: a U favours moments, and an order of charges or orbitals that would open a gap can be missed."]}, "run_times": {"relaxation_and_ground_state": ["r²SCAN+U single point, 24 runs: from 4 s (4 atoms, 144 k-points, spin-polarised) to 22 s (8 atoms, 882 k-points, spin-polarised) on 4 vCPUs, summing to 3.7 min.", "r²SCAN+U single point (16 atoms, 144 k-points, spin-polarised, light settings): 7 s on 16 vCPUs (AMD EPYC).", "r²SCAN+U search for the lowest filling of the orbitals, 3 runs (spin-polarised, light settings): from 4 s (8 atoms, 45 k-points) to 9 s (4 atoms, 54 k-points) on 4 vCPUs, summing to 20 s.", "r²SCAN+U relaxation, 2 runs (4 atoms, spin-polarised, 5 steps): 8 s (686 k-points) and 26 s (3,920 k-points) on 4 vCPUs (AMD EPYC 9R45).", "r²SCAN+U relaxation (8 atoms, 350 k-points, spin-polarised, 5 steps): 11 s on 16 vCPUs (AMD EPYC).", "r²SCAN+U single point, 6 runs (spin-polarised, light settings): from 7 s (4 atoms, 432 k-points) to 10 s (8 atoms, 216 k-points) on 4 vCPUs (AMD EPYC), summing to 50 s.", "r²SCAN+U single point with band energies, 2 runs (8 atoms, 882 k-points, spin-polarised): 13 s (bands at 213 k-points) and 23 s (bands at 619 k-points) on 16 vCPUs (AMD EPYC).", "r²SCAN+U single point with band energies (8 atoms, 882 k-points, bands at 20 k-points, spin-polarised): 23 s on 4 vCPUs (AMD EPYC).", "Together these used 38 vCPU-minutes."]}}